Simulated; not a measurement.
{"formula": "AgAu6Ga", "space_group": "Amm2", "property": "relaxed structure and formation energy", "method": {"name": "r²SCAN", "program": "dft", "known_error": "On alloys and other crystals with few anions or none in our tests, it missed measured formation enthalpies by 0.05 eV per atom and volumes by 1.5% on average. Its competing phases and elements may have used any of our builds. Put on one zero, their energies agreed within 0.13 meV per atom in nine of ten, but about one magnetic run in fifty ended in another state."}, "notes": ["A learned potential took the relaxation's first steps, and DFT finished it. No distortion of lower symmetry was looked for, except any that an order of spins or orbitals brings, so the crystal may be unstable against one.", "The values with spin–orbit coupling rest on a further run, with no atom moved. All the others leave it out.", "The hull is built from a list of measured and predicted phases of these elements, in the same method. Most of those were relaxed by a learned potential and then loosely by DFT, which in a few left the potential's cell as it was.", "In our tests the cohesive energies of 22 transition metals missed by 0.4 eV per atom on average, and a compound carries its elements' errors in proportion.", "The states at the Fermi level are averaged over about 0.1 eV.", "A label such as Au1 counts that element's sites, in the structure's order.", "The formation energy is relative to fcc Ag, fcc Au and α-Ga.", "Our list of phases has no other structure of this formula, so none was compared."], "values": {"formation_energy_eV_per_atom": -0.039, "energy_above_hull_meV_per_atom": 49, "cohesive_energy_eV_per_atom": 3.32, "band_gap_eV": 0.0, "states_at_fermi_level_per_eV_per_atom": 0.26, "unenhanced_sommerfeld_coefficient_mJ_per_K2_per_mol_of_atoms": 0.61, "density_g_per_cm3": 16.31, "volume_Å3_per_atom": 17.3, "magnetic_order": "none", "formation_energy_with_spin_orbit_eV_per_atom": -0.041, "band_gap_with_spin_orbit_eV": 0.0, "states_at_fermi_level_with_spin_orbit_per_eV_per_atom": 0.27, "dimensions_of_bonding": 3, "is_polar": true, "nearest_neighbours_Å": {"Au–Au": 2.86, "Au–Ga": 2.87, "Ag–Au": 2.88}, "neighbours": {"Ag": "10 Au (2 at 2.88, 2 at 2.89 and 6 at 2.91 Å) and 2 Ga at 2.93 Å [anticuboctahedron]", "Au1": "10 Au (2 at 2.87, 6 at 2.90 and 2 at 2.93 Å) and 2 Ag at 2.91 Å [anticuboctahedron]", "Au2": "10 Au at 2.86 to 2.93 Å and 2 Ga at 2.92 Å [anticuboctahedron]", "Au3": "2 Ga at 2.87 and 2.90 Å, 2 Ag at 2.88 and 2.89 Å and 8 Au at 2.90 to 2.94 Å [anticuboctahedron]", "Au4": "8 Au at 2.86 to 2.97 Å, 2 Ga at 2.89 Å and 2 Ag at 2.91 Å [anticuboctahedron]", "Ga": "10 Au at 2.87 to 2.92 Å and 2 Ag at 2.93 Å [anticuboctahedron]"}, "lowest_mixture_of_other_formulas": [{"formula": "AgAu3", "space_group": "Pm-3m", "share_of_atoms": 0.35, "formation_energy_eV_per_atom": -0.06, "structure_is_from": "the Materials Project"}, {"formula": "AgAu8", "space_group": "I4/mmm", "share_of_atoms": 0.338, "formation_energy_eV_per_atom": -0.028, "structure_is_from": "Alexandria"}, {"formula": "Au3Ga2", "space_group": "Pnma", "share_of_atoms": 0.312, "formation_energy_eV_per_atom": -0.187, "structure_is_from": "Alexandria"}], "energy_above_that_mixture_meV_per_atom": 49}, "structure": {"cell": {"a": 4.745, "b": 5.869, "c": 9.94}, "sites": [["Ag", "2a", 0, 0, 0], ["Au", "2b", 0.5, 0, 0.1689], ["Au", "2b", 0.5, 0, 0.6689], ["Au", "4d", 0, 0.2501, 0.2501], ["Au", "4e", 0.5, 0.2474, 0.4212], ["Ga", "2a", 0, 0, 0.4985]], "relaxed_in": "r²SCAN", "before_relaxation": {"source": "a calculated one from the Alexandria database", "space_group": "Amm2", "cell": {"a": 4.796, "b": 5.921, "c": 10.059}, "sites": [["Ag", "2a", 0, 0, 0], ["Au", "2b", 0.5, 0, 0.1695], ["Au", "2b", 0.5, 0, 0.6688], ["Au", "4d", 0, 0.2499, 0.2497], ["Au", "4e", 0.5, 0.2474, 0.4213], ["Ga", "2a", 0, 0, 0.4983]]}}, "notes_on_the_results": {"notes": ["The relaxed crystal is itself among the listed phases, one from Alexandria.", "No lower state came from starting with parallel spins."]}, "run_times": {"relaxation_and_ground_state": ["The learned potential PET-MAD, first guess at the structure, which DFT may not use (8 atoms): 11 s on 4 vCPUs (Intel Xeon).", "r²SCAN single point, 5 runs (8 atoms): from 13 s (72 k-points, spin-polarised) to 27 s (600 k-points) on 4 vCPUs (AMD EPYC), summing to 94 s.", "r²SCAN relaxation, 2 runs (8 atoms): 11 s (256 k-points, 6 steps) and 25 s (600 k-points, 7 steps) on 16 vCPUs (AMD EPYC).", "r²SCAN single point with band energies (8 atoms, 336 k-points, bands at 266 k-points): 19 s on 16 vCPUs (AMD EPYC).", "r²SCAN single point with density of states (8 atoms, 126 k-points, 1,008-point k-mesh for the density of states): 23 s on 4 vCPUs (AMD EPYC).", "r²SCAN+SOC single point with density of states (8 atoms, 126 k-points, 1,008-point k-mesh for the density of states): 36 s on 16 vCPUs (AMD EPYC).", "Together these used 33 vCPU-minutes."]}}